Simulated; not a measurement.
{"formula": "Sr2ZnTeO6", "space_group": "C2/m", "property": "electronic permittivity and Born charges", "method": {"name": "HSE06 perturbation theory, with the ions held, on the structure from r²SCAN", "program": "dft", "known_error": "In our tests of HSE06 on 19 crystals without moments, the electronic permittivity was typically 2% from the measured one, and at worst 35% too low."}, "notes": ["The indices and the reflectance, at normal incidence, hold well below the gap and above the vibrations, and the polarisability is by Clausius and Mossotti's relation. A single permittivity is a mean over directions, and the single index and the reflectance follow from the mean electronic permittivity. The principal indices are listed lowest first, and the birefringence is their spread.", "Tensors have x along a and y in the plane of a and b, and a Born tensor is that of the atom at its site's listed position, with a row for each direction of the field. An element's sites are numbered in the structure's order.", "The structure's stability wasn't tested in HSE06.", "The values leave out spin–orbit coupling.", "The remaining notes are on the crystal's structure and ground state.", "The gap of an oxide of Zn, Cd, In or tetravalent Sn in r²SCAN is often half the real one."], "values": {"electronic_permittivity": 3.71, "refractive_index": 1.93, "principal_refractive_indices": [1.922, 1.923, 1.934], "birefringence": 0.012, "reflectance_below_the_gap": 0.1, "electronic_polarisability_Å3_per_formula_unit": 14.2, "electronic_permittivity_tensor": [[3.72, 0, -0.02], [0, 3.69, 0], [-0.02, 0, 3.72]], "born_charges_e": [{"site": "Sr", "mean": 2.54, "tensor": [[2.52, 0, -0.02], [0, 2.53, 0], [-0.1, 0, 2.56]]}, {"site": "Zn", "mean": 2.77, "tensor": [[2.76, 0, -0.15], [0, 2.73, 0], [0.13, 0, 2.8]]}, {"site": "Te", "mean": 4.89, "tensor": [[4.93, 0, 0.2], [0, 4.87, 0], [-0.19, 0, 4.86]]}, {"site": "O1", "mean": -2.12, "tensor": [[-2.37, 0, -0.58], [0, -1.69, 0], [-0.51, 0, -2.3]]}, {"site": "O2", "mean": -2.12, "tensor": [[-2.0, 0.37, 0.28], [0.42, -2.32, -0.42], [0.32, -0.42, -2.05]]}]}, "structure": {"cell": {"a": 9.711, "b": 5.612, "c": 5.671, "beta": 125.55}, "sites": [["Sr", "4i", 0.2501, 0, 0.7473], ["Zn", "2a", 0, 0, 0], ["Te", "2d", 0, 0.5, 0.5], ["O", "4i", 0.2598, 0, 0.2032], ["O", "8j", 0.03, 0.2588, 0.292]], "relaxed_in": "r²SCAN", "starting_structure": "a calculated one from the Open Quantum Materials Database"}, "ground_state": {"method": "r²SCAN", "program": "dft", "energy_above_hull_meV_per_atom": 6, "magnetic_order": "none"}, "run_times": {"this_property": ["HSE06 single point (10 atoms, 45 k-points): 16 s on 16 vCPUs (AMD EPYC).", "HSE06 DFPT permittivity and Born charges with their ground state, 2 runs (10 atoms): 8.0 min (45 k-points) and 14 min (5×5×5 k-mesh) on 16 vCPUs (AMD EPYC).", "Together these used 6.0 vCPU-hours."]}}